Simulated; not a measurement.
{"material": "amorphous SiO₂/largely crystalline HfO₂ with an oxide layer of 75% Ba and 25% Yb", "family": "dipole layers between amorphous silica and largely crystalline hafnia", "design": {"dopant": "Yb", "codopant": "Ba", "share": 75}, "added_cations_1e14_per_cm2": {"Ba": 5.44, "Yb": 1.81}, "method": "Learned potentials made this structure. NEP89 quenched the two films, and PET-MAD relaxed them, and then, with every mass set to 25 u, melted the middle of the stack at 5000 K, held it at 3200 K for 4.5 ps, cooled it to 1400 K in 9 ps and then to 100 K, and relaxed it. r²SCAN in VASP at 420 eV (PAW, Γ point, dipole correction) then relaxed it for up to 12 steps, towards 0.12 eV/Å. Atoms tagged 0 stayed where the potentials put them, and those tagged 2 moved as one body. A threshold shift is the vacuum step of a blank, which is the same stack with a layer of HfO₂, less this stack's. The learned potential is poor for open 4f shells, so it melted Lu in place of Yb, and only the DFT relaxation tells the two apart. There Yb is trivalent, with its 4f electrons held in the core, so their levels are left out of the gap. Our DFT code has no PAW file of Eu, Gd or Yb with 4f in the core, so VASP calculated these cells. The undoped ones are our DFT code's.", "check_against_measurements": "This method missed its check: for six elements, differences between mean shifts were 0.32 V off, where 0.25 was allowed and predicting no change gives 0.44. That supports a large change's direction, and not its size. The other quantities are unchecked. No measured shift was compared for Ba. No measured shift was compared for Yb.", "limits": "There is no silicon channel, gate metal or fixed charge, and the layer was put at the interface by hand. The potentials have no explicit long-range electrostatics. PET-MAD's energies favour large dipoles more than r²SCAN's do, so it probably exaggerates differences between layers. The slab's free faces can set its gap. The melt's height is fixed by an assumed volume for each oxide, which the added thickness mostly repeats.", "note": "This is one small glass. Its step scatters from glass to glass by 0.6 to 1.2 V, depending on the layer, so only the mean of many is a prediction. A state's shares are of its weight inside VASP's PAW spheres, and another division would give other shares.", "zero_of_the_shifts": "The blank only adds HfO₂ to HfO₂, which should shift nothing, yet its vacuum step lies 0.26 ± 0.05 V from that of the stack with no layer, for an unknown cause. So the zero of these shifts is unsure by about that much, and those from the blank were mostly more negative than the measured ones.", "threshold_shift_of_all_cells_V": {"mean": -1.179, "standard_error": 0.086, "cells": 127, "mean_from_the_stack_with_no_layer": -0.911}, "r2SCAN": {"vacuum_step_hafnia_less_silica_eV": -0.044, "slab_gap_eV": 3.785, "highest_filled_state_shares": {"Si": 0.0, "O": 0.88, "Hf": 0.02, "Ba": 0.02, "Yb": 0.08}, "lowest_empty_state_shares": {"Si": 0.25, "O": 0.52, "Hf": 0.11, "Ba": 0.1, "Yb": 0.02}, "threshold_shift_V": -1.329, "largest_force_left_eV_per_angstrom": 0.21, "dopants": {"Ba": {"effective_coordination_number": 5.6, "oxygen_bond_angstrom": 2.69, "share_of_its_oxygens_on_Si": 0.53, "share_of_its_oxygens_on_Hf": 0.59}, "Yb": {"effective_coordination_number": 4.65, "oxygen_bond_angstrom": 2.16, "share_of_its_oxygens_on_Si": 0.38, "share_of_its_oxygens_on_Hf": 0.62}}, "Si_O_Si_bridges": 41, "oxygens_on_one_Si": 14, "O_O_bonds": 0}, "structure_from_the_learned_potentials": {"cell_angstrom": [10.5, 10.5, 29.0], "elements": "Si Si Si O Si O Si O O O O Si Si Si Si O O Si O Si Si O O Si O Si O O Si O O Si O Si O Si Si O Si Si Si O O O O O O O O Si O O O O Si O O O O O O O O O O O O O O O O O O Hf Hf O O O O O O O O O Hf O O O O O O O O Hf O O O Hf O Hf O O Hf O Hf Hf Hf O O O Hf O O Hf Hf O O Hf O O Hf Hf O O O Hf Hf O O Hf Hf O Hf O O O O Hf Hf O O Hf O O O O Ba O O O Ba Yb Ba Ba Ba O Ba O O Yb O", "tags": "10111100011101110101110110100110100001000111000001010100100100000101011121111211211122212221211122121122112222222211222211212111121121211212122111111111111111111", "positions_angstrom": [[2.906, 7.485, 15.716], [4.583, 10.281, 5.942], [4.557, 6.189, 10.339], [9.517, 10.347, 11.914], [10.493, 9.093, 11.668], [8.188, 3.987, 9.92], [7.96, 3.932, 8.328], [3.571, 0.845, 5.185], [2.392, 4.998, 7.447], [1.41, 9.318, 12.347], [5.734, 6.945, 9.457], [8.691, 6.712, 11.821], [2.43, 1.911, 5.702], [3.322, 1.096, 11.361], [4.313, 3.287, 10.097], [3.216, 0.658, 9.772], [4.439, 0.126, 7.545], [1.616, 3.346, 11.354], [9.932, 1.533, 7.201], [9.233, 3.817, 11.133], [8.52, 0.952, 11.259], [4.432, 6.853, 11.75], [4.771, 2.489, 8.723], [1.677, 3.433, 17.298], [5.101, 4.648, 10.34], [3.667, 1.329, 8.347], [3.155, 6.392, 9.536], [2.744, 3.464, 5.273], [8.448, 7.494, 6.499], [2.682, 8.54, 16.944], [3.779, 0.005, 12.422], [3.612, 7.319, 6.23], [1.675, 4.277, 12.615], [7.721, 10.218, 5.761], [0.664, 5.128, 5.581], [2.115, 6.365, 8.278], [6.062, 6.389, 7.968], [8.812, 2.454, 11.935], [2.249, 4.91, 5.822], [8.604, 1.15, 8.055], [9.87, 1.815, 5.597], [2.716, 3.601, 10.129], [0.059, 8.771, 10.049], [8.778, 6.862, 10.167], [9.361, 3.34, 5.26], [0.924, 1.578, 5.132], [7.606, 2.42, 7.87], [9.434, 7.773, 7.777], [8.337, 8.736, 5.459], [9.978, 7.475, 9.247], [4.711, 6.505, 7.108], [4.512, 2.274, 11.375], [7.852, 10.403, 7.374], [7.04, 0.64, 11.712], [9.651, 4.77, 6.003], [9.295, 4.494, 7.576], [0.69, 6.422, 9.031], [6.132, 10.405, 5.416], [3.072, 6.178, 5.173], [9.101, 5.12, 12.12], [4.128, 8.732, 5.643], [7.008, 7.414, 7.193], [8.808, 6.131, 5.669], [6.715, 4.896, 7.958], [2.352, 7.602, 7.239], [1.404, 7.066, 15.26], [8.712, 0.802, 5.018], [5.579, 6.62, 17.84], [2.51, 1.845, 7.329], [8.838, 0.938, 9.645], [7.371, 7.201, 12.508], [0.205, 3.551, 10.556], [8.658, 1.687, 23.909], [2.873, 2.778, 19.914], [3.628, 9.089, 18.737], [1.895, 1.765, 11.776], [1.768, 1.543, 20.784], [8.627, 3.438, 21.954], [3.454, 8.382, 14.431], [9.819, 1.52, 20.269], [0.973, 8.673, 23.982], [2.545, 4.785, 19.667], [9.195, 3.987, 17.62], [4.978, 5.22, 20.36], [4.782, 5.176, 22.439], [8.661, 8.68, 23.918], [8.625, 10.427, 21.962], [5.638, 4.035, 18.04], [5.902, 3.429, 22.142], [3.412, 1.68, 23.921], [8.63, 6.938, 21.953], [4.839, 2.139, 20.199], [0.657, 6.932, 22.153], [6.253, 3.688, 19.884], [9.101, 7.301, 16.096], [2.014, 8.782, 20.028], [3.413, 8.671, 23.909], [7.371, 6.929, 23.535], [2.677, 0.435, 18.584], [10.037, 5.184, 22.44], [5.743, 2.063, 16.218], [1.917, 4.986, 17.056], [7.366, 3.433, 23.535], [3.378, 6.909, 21.961], [6.006, 6.906, 19.676], [0.876, 0.006, 19.797], [10.038, 8.679, 22.452], [3.372, 10.432, 21.964], [3.373, 3.42, 21.955], [3.411, 5.167, 23.915], [10.038, 1.681, 22.447], [0.971, 1.682, 23.977], [0.968, 5.181, 23.973], [7.369, 10.431, 23.543], [3.929, 5.31, 17.812], [7.61, 7.969, 19.107], [0.65, 3.431, 22.156], [2.122, 10.427, 23.552], [6.222, 8.677, 23.966], [0.651, 10.428, 22.169], [9.566, 3.411, 19.479], [7.397, 3.191, 16.849], [6.216, 5.18, 23.964], [3.364, 6.971, 18.869], [8.658, 5.188, 23.906], [9.146, 6.972, 19.766], [4.179, 1.179, 16.966], [10.41, 10.254, 17.98], [0.342, 7.032, 18.622], [2.121, 6.923, 23.546], [1.777, 6.638, 20.009], [0.928, 2.937, 18.674], [4.781, 1.681, 22.445], [9.913, 8.755, 20.406], [6.219, 1.686, 23.968], [7.673, 2.555, 19.056], [5.036, 8.63, 20.247], [4.789, 8.675, 22.442], [2.414, 10.033, 14.054], [5.897, 10.43, 22.158], [3.253, 2.975, 17.713], [2.122, 3.427, 23.544], [5.903, 6.925, 22.144], [7.574, 5.386, 19.866], [7.347, 4.411, 15.33], [9.965, 7.654, 12.317], [10.109, 5.073, 15.305], [0.713, 10.016, 15.124], [10.258, 5.219, 20.353], [3.378, 0.778, 15.244], [2.094, 6.678, 12.622], [10.307, 1.02, 16.279], [5.856, 8.965, 11.354], [6.731, 6.948, 15.452], [6.435, 2.305, 13.719], [8.418, 1.753, 15.901], [7.466, 10.468, 19.598], [3.924, 6.259, 15.962], [5.09, 10.123, 17.768], [0.258, 8.298, 16.736], [1.039, 2.683, 16.048]]}, "structure_after_r2SCAN": {"cell_angstrom": [10.5, 10.5, 29.0], "elements": "Si Si Si O Si O Si O O O O Si Si Si Si O O Si O Si Si O O Si O Si O O Si O O Si O Si O Si Si O Si Si Si O O O O O O O O Si O O O O Si O O O O O O O O O O O O O O O O O O Hf Hf O O O O O O O O O Hf O O O O O O O O Hf O O O Hf O Hf O O Hf O Hf Hf Hf O O O Hf O O Hf Hf O O Hf O O Hf Hf O O O Hf Hf O O Hf Hf O Hf O O O O Hf Hf O O Hf O O O O Ba O O O Ba Yb Ba Ba Ba O Ba O O Yb O", "tags": "10111100011101110101110110100110100001000111000001010100100100000101011121111211211122212221211122121122112222222211222211212111121121211212122111111111111111111", "positions_angstrom": [[3.144, 7.24, 15.433], [4.583, 10.281, 5.942], [4.586, 6.163, 10.305], [9.622, 10.367, 11.896], [10.561, 9.091, 11.631], [8.21, 3.988, 9.912], [7.96, 3.932, 8.328], [3.571, 0.845, 5.185], [2.392, 4.998, 7.447], [1.515, 9.256, 12.245], [5.746, 6.958, 9.456], [8.771, 6.646, 11.814], [2.43, 1.911, 5.702], [3.358, 1.041, 11.335], [4.314, 3.273, 10.095], [3.198, 0.649, 9.748], [4.439, 0.126, 7.545], [1.604, 3.249, 11.366], [9.932, 1.533, 7.201], [9.262, 3.744, 11.106], [8.533, 0.888, 11.247], [4.447, 6.699, 11.763], [4.771, 2.489, 8.723], [1.895, 3.187, 17.028], [5.126, 4.626, 10.252], [3.667, 1.329, 8.347], [3.171, 6.389, 9.52], [2.744, 3.464, 5.273], [8.448, 7.494, 6.499], [2.92, 8.319, 16.643], [3.851, -0.054, 12.366], [3.612, 7.319, 6.23], [1.596, 4.164, 12.639], [7.721, 10.218, 5.761], [0.664, 5.128, 5.581], [2.115, 6.365, 8.278], [6.062, 6.389, 7.968], [8.764, 2.409, 11.905], [2.249, 4.91, 5.822], [8.604, 1.15, 8.055], [9.87, 1.815, 5.597], [2.723, 3.605, 10.185], [0.068, 8.774, 10.009], [8.786, 6.842, 10.164], [9.361, 3.34, 5.26], [0.924, 1.578, 5.132], [7.606, 2.42, 7.87], [9.434, 7.773, 7.777], [8.337, 8.736, 5.459], [9.976, 7.469, 9.244], [4.711, 6.505, 7.108], [4.529, 2.241, 11.352], [7.852, 10.403, 7.374], [7.072, 0.488, 11.69], [9.651, 4.77, 6.003], [9.295, 4.494, 7.576], [0.691, 6.41, 9.032], [6.132, 10.405, 5.416], [3.072, 6.178, 5.173], [9.263, 5.077, 12.056], [4.128, 8.732, 5.643], [7.008, 7.414, 7.193], [8.808, 6.131, 5.669], [6.715, 4.896, 7.958], [2.352, 7.602, 7.239], [1.626, 6.855, 14.987], [8.712, 0.802, 5.018], [5.702, 6.404, 17.67], [2.51, 1.845, 7.329], [8.846, 0.919, 9.632], [7.459, 6.993, 12.6], [0.215, 3.395, 10.519], [8.825, 1.42, 23.614], [3.029, 2.544, 19.665], [3.81, 8.797, 18.489], [1.94, 1.691, 11.781], [1.945, 1.28, 20.51], [8.795, 3.17, 21.66], [3.673, 8.174, 14.152], [10.0, 1.256, 19.991], [1.141, 8.406, 23.688], [2.7, 4.541, 19.424], [9.394, 3.729, 17.374], [5.147, 4.968, 20.071], [4.95, 4.908, 22.144], [8.829, 8.412, 23.624], [8.792, 10.159, 21.668], [5.843, 3.82, 17.776], [6.07, 3.161, 21.848], [3.58, 1.412, 23.626], [8.798, 6.67, 21.658], [4.998, 1.896, 19.893], [0.825, 6.664, 21.859], [6.421, 3.437, 19.614], [9.352, 7.026, 15.901], [2.204, 8.52, 19.782], [3.581, 8.403, 23.614], [7.539, 6.661, 23.24], [2.856, 0.147, 18.306], [10.205, 4.916, 22.145], [5.943, 1.784, 16.087], [2.13, 4.744, 16.796], [7.534, 3.166, 23.24], [3.546, 6.642, 21.666], [6.235, 6.649, 19.478], [1.083, -0.267, 19.557], [10.205, 8.411, 22.157], [3.54, 10.165, 21.669], [3.541, 3.152, 21.66], [3.579, 4.899, 23.62], [10.206, 1.414, 22.152], [1.139, 1.414, 23.682], [1.136, 4.914, 23.678], [7.537, 10.163, 23.248], [4.104, 5.074, 17.589], [7.804, 7.684, 18.805], [0.818, 3.164, 21.862], [2.29, 10.159, 23.258], [6.39, 8.409, 23.672], [0.819, 10.161, 21.874], [9.755, 3.144, 19.225], [7.594, 2.929, 16.648], [6.384, 4.912, 23.67], [3.447, 6.725, 18.556], [8.826, 4.92, 23.611], [9.336, 6.697, 19.474], [4.377, 0.912, 16.829], [10.583, 9.957, 17.774], [0.534, 6.774, 18.367], [2.289, 6.655, 23.251], [1.947, 6.384, 19.762], [1.11, 2.656, 18.379], [4.949, 1.413, 22.15], [10.092, 8.469, 20.13], [6.387, 1.418, 23.673], [7.853, 2.316, 18.81], [5.198, 8.336, 19.99], [4.957, 8.407, 22.148], [2.572, 9.828, 13.981], [6.065, 10.162, 21.864], [3.458, 2.735, 17.485], [2.289, 3.16, 23.249], [6.071, 6.658, 21.849], [7.754, 5.117, 19.615], [7.486, 4.137, 15.127], [9.996, 7.663, 12.269], [10.339, 4.775, 15.054], [0.877, 9.801, 14.998], [10.429, 4.949, 20.074], [3.607, 0.557, 15.092], [2.039, 6.567, 12.391], [10.5, 0.831, 16.164], [5.858, 8.788, 11.822], [6.964, 6.682, 15.417], [6.343, 2.242, 13.613], [8.604, 1.48, 15.742], [7.701, 10.192, 19.289], [4.14, 6.011, 15.717], [5.293, 9.843, 17.579], [0.489, 8.053, 16.529], [1.275, 2.449, 15.759]]}, "run_times": ["melt and quench of 2 cells with the learned potential PET-MAD, 64 runs (161 atoms): 2,278 to 5,481 s each on 4 vCPUs (AMD EPYC, Intel Xeon).", "r²SCAN relaxation in VASP, 127 runs (161 atoms): 1,347 to 9,140 s each on 16 vCPUs (AMD EPYC, Intel Xeon).", "HSE06 single point in VASP, 4 runs (161 atoms): 1,898 to 2,344 s each on 16 vCPUs (AMD EPYC)."]}